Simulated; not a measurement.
{"formula": "KSnO2", "space_group": "P-1", "property": "Bader charges", "method": {"name": "r²SCAN, with Bader's analysis of the density", "program": "our DFT code", "known_error": "In our tests on over 100 crystals, our DFT code's and VASP's mean charges of an element differed by 0.01 e in the median, and by about 0.3 e at most, in perchlorates, where our DFT code's match a calculation with all the electrons."}, "notes": ["Sites are numbered by element in the order of the structure's list, and are given only where an element's atoms differ by 0.05 e or more.", "A Bader charge is not an oxidation state: in a salt it's usually smaller, and in an alloy it also counts how the atoms share the space.", "Our own script averages the atoms' charges, and gives any maximum of the density on a bond between two like atoms of a non-metal or metalloid to those atoms.", "The values leave out spin–orbit coupling.", "The remaining notes are on the crystal's structure and ground state.", "The gap in r²SCAN is typically 20 to 30% too narrow, by our tests."], "values": {"mean_charges_e": {"K": 0.84, "Sn": 1.85, "O": -1.34}, "charges_of_unlike_sites_e": {"Sn1": 2.45, "Sn2": 1.24}, "mean_basin_volumes_Å3": {"K": 19.6, "Sn": 18.8, "O": 15.9}}, "structure": {"cell": {"a": 6.613, "b": 6.667, "c": 7.408, "alpha": 96.63, "beta": 115.55, "gamma": 101.63}, "sites": [["K", "2i", 0.2273, 0.0191, 0.2356], ["K", "2i", 0.258, 0.554, 0.5145], ["Sn", "2i", 0.2385, 0.509, 0.0006], ["Sn", "2i", 0.2935, 0.1105, 0.7617], ["O", "2i", 0.0169, 0.3309, 0.0911], ["O", "2i", 0.0887, 0.3106, 0.7173], ["O", "2i", 0.4533, 0.7073, 0.2888], ["O", "2i", 0.4806, 0.3092, 0.0585]], "relaxed_in": "r²SCAN", "starting_structure": "a calculated one from the Materials Project"}, "ground_state": {"method": "r²SCAN", "program": "our DFT code", "energy_above_hull_meV_per_atom": 26, "magnetic_order": "none"}, "run_times": {"this_property": ["Our DFT code, r²SCAN single point with Bader charges (16 atoms, 150 k-points): 15 s on 16 vCPUs (Intel Xeon)."]}}